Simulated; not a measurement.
{"formula": "Cs3ZnH5", "space_group": "I4/mcm", "property": "Seebeck coefficient against doping and temperature", "of": {"carriers": "electrons"}, "method": {"name": "Boltzmann equation at a constant relaxation time, on HSE06's bands with spin–orbit coupling, as our own script fitted them to its levels and r²SCAN's", "program": "The DFT code and BoltzTraP2 26.3.1", "known_error": "In our only tests with gaps over 1 eV in r²SCAN, on three oxides and TiCoSb, whose gaps reach 2.2 eV, it fell short of all 14 measured coefficients, typically by a third."}, "notes": ["BoltzTraP2 interpolated the bands from 111 k-points that symmetry leaves distinct, and misses further points near the edges by about 2 meV.", "Each mass is that of one parabolic band with as many electrons and the same conductivity or Seebeck coefficient.", "The values without an axis are for grains of all orientations side by side.", "While one sign of carrier conducts, the coefficient depends on how the relaxation time changes with energy, and not on its length. The second set of values has scattering in proportion to the density of states, which in doped crystals missed measurements by more, nearly always falling short, and sometimes had the wrong sign.", "The highest power factor is sought among the dopings of 10¹⁷ to 10²¹ per cm³ that give the coefficient the carriers' own sign, and leave the Fermi level within 0.5 eV of the gap.", "Doping only moves the Fermi level in the static crystal's bands, which is crude at 10²¹ per cm³. Phonon drag and polarons are left out, and whether the crystal can be so doped or so heated isn't calculated.", "The remaining notes are on the crystal's structure and ground state.", "The gap in r²SCAN is typically 20 to 30% too narrow, by our tests."], "structure": {"cell": {"a": 8.246, "c": 12.206}, "sites": [["Cs", "4a", 0, 0, 0.25], ["Cs", "8h", 0.1781, 0.6781, 0], ["Zn", "4b", 0, 0.5, 0.25], ["H", "4c", 0, 0, 0], ["H", "16l", 0.1149, 0.6149, 0.3297]], "relaxed_in": "r²SCAN", "starting_structure": "a calculated one from the Materials Project"}, "values": {"net_doping_per_cm3": [1e+18, 1e+19, 1e+20, 1e+21], "seebeck_coefficient_microvolt_per_K": {"300 K": [-575, -377, -182, -52], "600 K": [-655, -457, -262, -98], "900 K": [-706, -508, -312, -133]}, "seebeck_coefficient_with_scattering_by_density_of_states_microvolt_per_K": {"300 K": [-562, -364, -169, -32], "600 K": [-628, -430, -233, -64], "900 K": [-668, -470, -273, -91]}, "seebeck_coefficient_by_axis_microvolt_per_K": {"a": {"300 K": [-573, -375, -183, -58], "600 K": [-662, -464, -270, -106], "900 K": [-717, -518, -322, -142]}, "c": {"300 K": [-577, -378, -182, -45], "600 K": [-648, -450, -253, -87], "900 K": [-694, -496, -299, -120]}}, "conductivity_over_relaxation_time_1e18_per_ohm_m_s": {"300 K": [0.034, 0.34, 3.3, 35], "600 K": [0.034, 0.34, 3.4, 35], "900 K": [0.034, 0.34, 3.4, 34]}, "conductivity_over_relaxation_time_by_axis_1e18_per_ohm_m_s": {"a": {"300 K": [0.027, 0.26, 2.6, 30], "600 K": [0.027, 0.27, 2.7, 30], "900 K": [0.028, 0.28, 2.8, 30]}, "c": {"300 K": [0.05, 0.5, 4.9, 45], "600 K": [0.048, 0.48, 4.7, 44], "900 K": [0.046, 0.46, 4.5, 43]}}, "fermi_level_above_the_conduction_band_bottom_eV": {"300 K": [-0.12, -0.06, 0.01, 0.2], "600 K": [-0.28, -0.16, -0.03, 0.19], "900 K": [-0.46, -0.28, -0.09, 0.17]}, "conductivity_mass_in_electron_masses": {"300 K": [0.82, 0.82, 0.84, 0.81], "600 K": [0.84, 0.84, 0.84, 0.81], "900 K": [0.83, 0.83, 0.83, 0.82]}, "seebeck_mass_in_electron_masses": {"300 K": [1.9, 1.9, 1.8, 1.8], "600 K": [1.8, 1.8, 1.7, 1.8], "900 K": [1.7, 1.7, 1.7, 1.7]}, "highest_power_factor_over_relaxation_time_1e10_W_per_m_K2_s": {"300 K": 11, "600 K": 34, "900 K": 61}, "doping_at_that_power_factor_per_cm3": {"300 K": 1e+20, "600 K": 8e+20, "900 K": 1e+21}, "seebeck_coefficient_at_that_power_factor_microvolt_per_K": {"300 K": -156, "600 K": -113, "900 K": -136}, "gap_of_these_bands_eV": 3.7}, "ground_state": {"method": "r²SCAN", "program": "dft", "energy_above_hull_meV_per_atom": 0, "magnetic_order": "none"}, "notes_on_the_results": {"notes": ["The bands are r²SCAN's, corrected by a fit to HSE06's own levels at 52 k-points. Near the edges the fit misses a point that is left out of it by about 6 meV, on average.", "The bands have a gap of 3.70 eV, against a gap of 3.12 eV in r²SCAN with spin–orbit coupling.", "Within 0.3 eV of their bottom, the conduction bands have minima at Γ (one valley), at a point near k = (0.23, 0, 0) (one valley), at Γ (one valley, 0.17 eV higher) and at Γ (one valley, 0.27 eV higher). Here k is in the reciprocal axes of the conventional cell. Valleys with a barrier of under 15 meV between them count as one."]}, "run_times": {"this_property": ["r²SCAN+SOC single point with band energies, 5 runs (18 atoms, 3×3×3 k-mesh): from 8 s (bands at 18 k-points) to 32 s (bands at 63 k-points) on 16 vCPUs (AMD EPYC), summing to 71 s.", "Gaussian-process model of a hybrid's correction to the bands, 3 runs: 2 s each on 4 vCPUs (AMD EPYC), summing to 6 s.", "HSE06+SOC single point with band energies, 2 runs (18 atoms, 2×2×2 k-mesh, light settings): 66 s (bands at 20 k-points) and 2.2 min (bands at 28 k-points) on 16 vCPUs (AMD EPYC).", "BoltzTraP2, band interpolation and Boltzmann transport (18 atoms, 9 bands, 111 irreducible k-points): 7 s on 4 vCPUs (AMD EPYC).", "BoltzTraP2, band interpolation and search for valleys (18 atoms, 9 bands, 111 irreducible k-points): 3 s on 4 vCPUs (AMD EPYC).", "Together these used 73 vCPU-minutes."]}}